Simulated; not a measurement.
{"formula": "Sr5Bi2O2", "space_group": "P4/mmm", "property": "effective masses", "method": {"name": "r²SCAN+rVV10 without spin–orbit coupling or phonons, as the bare bands' conductivity masses, averaged over each edge's carriers at 300 K", "program": "The DFT code and BoltzTraP2 26.3.1"}, "notes": ["A carrier's mass is the harmonic mean over directions.", "The distance to the next band is the least at one k-point, among the states within 0.1 eV of the edge.", "Spin–orbit coupling on its heavy atoms can change the masses markedly.", "The remaining notes are on the crystal's structure and ground state.", "The ground state's two gaps alone don't show whether spin–orbit coupling has inverted the bands.", "Without spin–orbit coupling, the gap in r²SCAN+rVV10 of a compound of Pb, Bi or Po can be far wider than the real one, as it is in PbTe and Bi₂Te₃.", "With spin–orbit coupling a gap in r²SCAN+rVV10 is usually too narrow, unless the bands are inverted, so it needn't be nearer the real one than the gap without."], "caution": "Some of these results are doubtful; see the notes after them.", "values": {"electron_mass_mₑ": 0.24, "electron_masses_by_direction_mₑ": {"in the ab plane": 0.64, "along c": 0.11}, "electron_density_of_states_mass_mₑ": 0.33, "effective_density_of_conduction_states_at_300_K_per_cm3": 4.8e+18, "conduction_bottom_at": "Γ", "distance_to_the_next_conduction_band_eV": 0.49, "hole_mass_mₑ": 0.3, "hole_masses_by_direction_mₑ": {"in the ab plane": 0.23, "along c": 0.83}, "hole_density_of_states_mass_mₑ": 0.64, "effective_density_of_valence_states_at_300_K_per_cm3": 1.3e+19, "valence_top_at": "Γ", "distance_to_the_next_valence_band_eV": 0.0}, "structure": {"cell": {"a": 5.063, "c": 10.015}, "sites": [["Sr", "1a", 0, 0, 0], ["Sr", "4i", 0, 0.5, 0.2794], ["Bi", "1c", 0.5, 0.5, 0], ["Bi", "1d", 0.5, 0.5, 0.5], ["O", "2g", 0, 0, 0.2404]], "relaxed_in": "r²SCAN+rVV10", "starting_structure": "a calculated one from the Alexandria database"}, "ground_state": {"method": "r²SCAN+rVV10", "program": "dft", "energy_above_hull_meV_per_atom": 61, "magnetic_order": "none"}, "notes_on_the_results": {"notes": ["Two bands meet at the valence top."], "on_the_method": {"known_error": "Spin–orbit coupling takes much of this crystal's gap, so these masses can be far off, which our tests don't cover."}}, "run_times": {"this_property": ["r²SCAN+rVV10 single point with band energies (9 atoms, 100 k-points, bands at 30 k-points): 9 s on 4 vCPUs (AMD EPYC).", "r²SCAN+rVV10 single point with band energies, 5 runs (9 atoms, 100 k-points): from 6 s (bands at 78 k-points) to 11 s (bands at 320 k-points) on 16 vCPUs (AMD EPYC), summing to 42 s.", "BoltzTraP2, band interpolation and Boltzmann transport (9 atoms, 4 bands, 462 irreducible k-points): 8 s on 4 vCPUs (AMD EPYC).", "Together these used 12 vCPU-minutes."]}}